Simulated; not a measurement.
{"film": "amorphous In–Ga–Zn oxide (In:Ga:Zn = 3:2:1)", "defect": "one H in an oxygen vacancy", "method": "Plane-wave PAW DFT in VASP 6.6.1, with the potentials In_d, Ga_d_GW, Zn, O and H, at 450 eV, in a periodic amorphous cell of about 72 metal atoms, made self-consistent at the one k-point (¼, ¼, ¼). Each run begins with a rough one in PBEsol, which in a charged cell gives a BRMIX warning, as it starts from neutral atoms. Every run is a single point at a structure that r²SCAN relaxed in our DFT code, in a cell that a learned potential had quenched. A defect's structure is a minimum from a search about one site. It needn't be the lowest there, nor its charge the stable one. The cell has one defect for about 100 O, and a uniform background cancels any charge. Its O are matched to the perfect film's by the least movement, which also names any vacant site, and a distance from the defect is from the nearest of that site and its H. r²SCAN and LAK are meta-GGAs, and HSE06 is a screened hybrid. A shift is a core electron's binding energy, as XPS sees it, less its element's mean in the perfect cell. An initial-state shift has no hole, and is that of the depth of r²SCAN's 1s level, for the metals too. A shift with the hole comes from the cost in total energy of taking an electron from one atom's O 1s, In 3d, Ga 2p or Zn 2p shell and out of the cell, while the valence electrons relax, without spin, and the atoms and the other core electrons are held. That cost less the 1s level's depth is set against its mean over eight O, or two atoms of that metal, drawn at random from the perfect cell, and the difference is added to the initial-state shift. A defect's cell is aligned with the perfect one on the levels of the half of the atoms that lie furthest from the defect. The atoms described are any hydroxyl's O, the nearest metal to any H on metal and, where electrons are trapped, the nearby metal or pair of metals whose spheres gain most s electrons in r²SCAN. Beside an H, those must also match the metals that hold the electrons in our DFT code. If that leaves no O or no metal, the most changed one is added, which is that within 4 Å whose 1s level the defect moves most, up or down. In, Ga and Zn count as bonded to O within 2.65, 2.35 and 2.5 Å, and to H within 2.45, 2.2 and 2.25, and H to O within 1.3.", "film's_making": "The film is modelled by 8 cubic, periodic and stoichiometric cells of 174 atoms, with no surface and no hydrogen of their own. A learned potential cooled each from a melt, at 10 K/ps from 1,900 to 700 K, at no pressure. r²SCAN relaxed the cells to zero pressure, though a cube keeps a shear stress of about 1 GPa, and aged them: it put a vacancy (neutral, and +2) or a proton at each O, or a hydride beside each metal atom, relaxed, undid that and relaxed again, and kept any form that was over 0.04 eV lower with no O–O or metal–metal bond. A wider search can still find lower ones. A sputtered or ALD film isn't made so, and its structure may differ.", "known_errors": "An initial-state shift can have the wrong sign beside a defect: in our first 450 or so defects, r²SCAN's hole added 0.4 to 1.0 eV at a hydroxyl, and took 0.3 to 1.0 eV from a metal with trapped electrons, 0.2 ± 0.1 from a hydride's metal and 0.1 ± 0.2 from an O beside a vacancy. Beside a charged defect that was alone, with no free carriers, the shifts would be roughly 0.2 eV higher for each positive charge and lower for each negative one, which can be 100% of them, and that isn't added. The few drawn atoms leave the zero of the shifts with a hole unsure by about 0.04 eV, or 8% of a shift of 0.5 eV. In five defects' cells, a cutoff of 600 eV or four k-points moved r²SCAN's shifts by at most 0.01 eV, or 2% of their mean size. Between gases, such shifts were within about 5% of those of PySCF with all electrons, though each metal had only two or three gases. No larger cell was tried, and no second code has repeated a film.", "lab_check": "Against hydroxyls' measured O 1s shifts in eight crystalline hydroxides and oxyhydroxides, r²SCAN's were 14% (0.16 eV) off on average, mostly too small, which passes our bar of 25%. LAK's and HSE06's were 12% off. In amorphous InGaZnO₄, ZnGa₂O₄ and ZnAl₂O₄, seven separations of O 1s from a metal's line, less the same in that metal's own oxide, were 92% (0.23 eV) off in r²SCAN, which misses that bar, though the sources themselves scatter by 0.1 to 0.3 eV. The shifts of metal–metal bonds in GaSe and InSe had the right sign and were 33% too small, but are too few for a test. No shift at a vacancy or a hydride was checked.", "series": "XPS shifts: single H atoms in oxygen vacancies in amorphous In–Ga–Zn oxide (In:Ga:Zn = 3:2:1)", "cell": {"name": "cell 1, site 157, from a later search", "atoms_with_no_defect": "In36 Ga24 Zn12 O102", "side_Å": 13.07, "film's_density_g/cm³": 6.15}, "charge": "−1", "hydrogen_is": "H on metal", "metals_about_the_vacant_site_in_the_perfect_film": "In2GaZn", "atoms_within_4_Å_of_the_defect_or_described_below,_by_their_numbers_in_this_cell,_xyz_in_Å": "the vacant site: -0.43 1.12 0.47; H 173: 0.00 0.00 0.00; In 17: -0.51 -1.27 1.16; Ga 48: -2.11 2.30 0.83; In 7: 0.41 2.87 1.28; Zn 70: 0.73 1.49 -1.66; O 118: 0.82 -0.24 -2.51; O 133: 1.85 2.56 -0.40; O 110: 1.37 -1.12 2.23; O 79: -1.17 -2.13 -1.52; O 77: -2.63 -1.19 0.94; O 85: -2.08 0.44 -2.21; Ga 47: -0.89 -0.87 -2.81; O 73: -2.62 1.82 2.62; O 151: 1.05 2.14 3.09; O 99: -1.02 -0.57 3.15; O 137: -3.65 1.34 0.31; O 127: -0.52 2.74 -2.52; O 153: -2.54 3.72 -0.29; In 19: -3.34 -0.44 -0.86; In 12: 0.91 0.23 3.84; Zn 68: -1.19 4.26 -1.54; O 121: 3.80 0.16 -0.13; In 23: 3.38 -1.50 -1.38; O 88: -0.99 -3.26 2.00", "about_this_form": ["Its H is bonded as at charge +1, and metals nearby trap the two further electrons. Except in Ga-rich films with no In, such forms nearly always lie over their site's form at +1 in HSE06, even with the Fermi level at the conduction edge.", "The film doesn't go back once this defect is undone, so its changes include a lasting rearrangement."], "atoms": [{"line": "O 1s of atom 110", "is": "the most changed O within 4 Å", "neighbours_(and_how_many_O_each_metal_has)": "Ga at 1.81 Å (4 O), In at 2.15 Å (6 O), In at 2.17 Å (4 O)", "from_the_defect_Å": 2.85, "in_the_perfect_film": "Ga at 1.85 Å (4 O), In at 2.08 Å (5 O), In at 2.25 Å (6 O)", "moved_from_there_Å": 0.29, "initial-state_shift_in_r²SCAN_eV": -0.61, "of_which_the_change_from_the_perfect_film_eV": -0.75, "shift_with_the_hole_eV": {"r²SCAN": -0.56, "LAK": -0.55, "HSE06": -0.59}}, {"line": "In 3d of atom 17", "is": "the nearest metal to an H on metal", "neighbours": "O at 2.13, 2.17, 2.17 and 2.22 Å; H at 1.79 Å; nearest metal In at 3.25 Å", "from_the_defect_Å": 1.79, "in_the_perfect_film": "O at 2.03, 2.08, 2.12, 2.33 and 2.36 Å; nearest metal In at 3.28 Å", "moved_from_there_Å": 0.16, "initial-state_shift_in_r²SCAN_eV": -0.08, "of_which_the_change_from_the_perfect_film_eV": -0.43, "shift_with_the_hole_eV": {"r²SCAN": -0.25, "LAK": -0.26, "HSE06": -0.3}}, {"line": "In 3d of atom 7", "is": "a metal with a share of the trapped electrons", "neighbours": "O at 2.05, 2.09 and 2.23 Å; nearest metal Ga at 2.62 Å", "from_the_defect_Å": 2.1, "in_the_perfect_film": "O at 2.00, 2.06, 2.09, 2.12 and 2.58 Å; nearest metal In at 3.15 Å", "moved_from_there_Å": 1.13, "s_electrons_gained_in_r²SCAN": 0.14, "initial-state_shift_in_r²SCAN_eV": 0.31, "of_which_the_change_from_the_perfect_film_eV": 0.2, "shift_with_the_hole_eV": {"r²SCAN": -0.12, "LAK": -0.14, "HSE06": -0.16}}, {"line": "Ga 2p of atom 48", "is": "a metal with a share of the trapped electrons", "neighbours": "O at 1.86, 1.89 and 1.92 Å; nearest metal In at 2.62 Å", "from_the_defect_Å": 2.09, "in_the_perfect_film": "O at 1.84, 1.85, 1.88 and 1.89 Å; nearest metal Ga at 3.03 Å", "moved_from_there_Å": 0.37, "s_electrons_gained_in_r²SCAN": 0.08, "initial-state_shift_in_r²SCAN_eV": 0.28, "of_which_the_change_from_the_perfect_film_eV": 0.36, "shift_with_the_hole_eV": {"r²SCAN": -0.21, "LAK": -0.26, "HSE06": -0.21}}], "other_atoms_within_4_Å": {"columns": "the atom (and its neighbours), its distance from the defect in Å, its initial-state shift in r²SCAN, and the change in that from the perfect film, in eV", "rows": ["Zn 70 (4 O) 2.35 0.39 0.14", "O 118 (Ga2Zn) 2.65 0.04 -0.12", "O 133 (InGa2Zn) 2.83 1.20 0.08", "O 79 (Ga2) 2.87 -0.20 -0.19", "O 77 (In3) 3.04 -0.61 -0.32", "O 85 (In2Ga) 3.06 0.10 -0.25", "Ga 47 (4 O) 3.07 -0.30 -0.20", "O 73 (In2Ga2, was In2Ga) 3.15 -0.14 0.20", "O 151 (In3) 3.17 -0.71 -0.19", "O 99 (In4) 3.22 -0.59 -0.13", "O 137 (InGa2) 3.23 -0.06 -0.12", "O 127 (In2Zn2) 3.40 0.24 -0.12", "O 153 (InGaZn) 3.44 -0.21 -0.09", "In 19 (5 O) 3.48 -0.01 -0.12", "In 12 (6 O) 3.74 -0.53 -0.20", "Zn 68 (4 O) 3.80 0.12 0.02", "O 121 (In2Ga) 3.81 0.05 -0.48", "In 23 (5 O) 3.95 0.17 0.00", "O 88 (In4) 3.95 -0.25 0.06"]}, "initial-state_shifts_in_r²SCAN_of_the_cell's_101_O": {"mean_change_from_the_perfect_film_of_the_14_within_4_Å_eV": -0.17, "greatest_eV": {"here": 1.2, "at_the_same_sites_in_the_perfect_film": 1.12}, "number_over_+0.8_eV": {"here": 1, "at_the_same_sites_in_the_perfect_film": 1}}, "rough_addition_to_the_shifts_beside_the_defect_if_it_were_alone,_with_no_background_or_free_carriers,_as_a_point_charge_in_the_film's_calculated_static_permittivity_eV": -0.18, "mean_seconds_for_one_hole_on_16_vCPUs,_with_the_last_two_starting_from_r²SCAN's_orbitals": {"the start in PBEsol": 331, "r²SCAN": 523, "LAK": 664, "HSE06": 3085}, "run_times": ["r²SCAN ground state, with core levels and field gradients, in VASP, 2 runs (174 atoms): 724 to 734 s each on 16 vCPUs (AMD EPYC).", "single points with a core hole in r²SCAN, then LAK, then HSE06, in VASP, 4 runs (174 atoms): 3,368 to 6,332 s each on 16 vCPUs (AMD EPYC, Intel Xeon).", "LAK ground state, with core levels and field gradients, in VASP (174 atoms): 557 s on 16 vCPUs (Intel Xeon).", "HSE06 ground state, with core levels and field gradients, in VASP (174 atoms): 3,535 s on 16 vCPUs (AMD EPYC)."]}